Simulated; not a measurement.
{"molecule": "CFClBr", "what": "The cross section and rate for the ionisation of bromochlorofluoromethyl radical by electrons, with its polarisability, in the gas", "formula": "CBrClF", "about": "Each species is calculated as one molecule in vacuum, in its lowest form found. Molecules are chosen to fill series, and some have never been made.", "series": ["The ions of CClBrX, in the gas", "The ions of CFBrX, in the gas", "The ions of CFClX, in the gas", "The ions of CFₙClBr, in the gas", "The ions of CFClₙBr, in the gas", "The ions of CFClBrₙ, in the gas"], "method": {"structure": "The lowest form found of the neutral, a doublet, from starts that the learned potential OrbMol-v2 proposed. It was relaxed in ωB97X-D3(BJ), in PySCF.", "cross_section": "The binary-encounter-Bethe (BEB) model of Kim and Rudd (Phys. Rev. A 50, 3954), a formula with no fitted constant, on the binding and kinetic energies of Hartree–Fock orbitals from PySCF 2.15.1. Those are in def2-TZVP. The level with the largest share (89%) of the orbital that ωB97X-D3(BJ)'s ion lacks is moved to ωB97M-V's vertical ionisation energy, as is any that lies above that, and the others keep Hartree–Fock's energies, which are often too deep. The rates depend strongly on those levels, so they're rougher than the peak. It's the total over all the ions that a collision gives, but leaves out excitation followed by autoionisation. Orbitals of like energies are listed together. Atoms beyond Ne have that basis uncontracted, and SBKJC core potentials, after Huo and Kim (Chem. Phys. Lett. 319, 576). Ionisation from those cores is left out.", "on_G₀W₀'s_levels": "The same sum, on ωB97X-D3(BJ)'s orbitals in that basis, with their binding energies from PySCF's G₀W₀ (density-fitted, by analytic continuation), and with no level moved. Each estimates a band of the photoelectron spectrum, without spin–orbit coupling, though beyond about 20 eV a real band often breaks up into satellites. Levels that DFT puts deeper than 40 eV only keep DFT's energies, and are marked so. A level's make-up is Löwdin's, in the free atoms' orbitals. Each spin has levels of its own, which only roughly stand for the ion's multiplets.", "dipole_and_polarisability": "ωB97M-V without its VV10 term, in PySCF, with all electrons in x2c-TZVPPall and diffuse functions. The polarisability is the electronic part alone, from the dipole in small static fields."}, "checks_against_measurements": ["On 13 measured peak cross sections of main-group molecules (etchants, CO2 and halides of Si, Ga, Ge and Sn), BEB on Hartree–Fock's levels is off by a mean of 1.54 Å² (20.6%), and it misses the limits that were set beforehand (20% in values, 50% in their differences, and 85% of those with the right sign). Its mean signed error is -9.8%, and its largest is 3.71 Å². Its differences between related molecules are 38% off, and 10 of the 11 that are clearly not zero have the right sign. On those 13, BEB on G₀W₀'s levels is off by 22.7%, and misses the limits too. On 7 more (alcohols, oxides of nitrogen and C2H2), which are too few to judge, the two are off by 12.5% and 20.6%, or 16.1% and 19.5% with a rough value for SiMe4.", "The rates, and the cross sections away from the peak, aren't checked.", "On 240 measured photoelectron bands up to 20 eV, of 50 small closed-shell molecules with no metal (matched in order), G₀W₀ is off by a mean of 0.24 eV (1.6%) and at most 1.0 eV, which passes the limit of 3% that was set beforehand. On 58 measured first bands of closed shells, many with heavy atoms, G₀W₀ is off by a mean of 0.15 eV (1.3%) and at most 0.5 eV, which passes the limit of 3% that was set beforehand. Radicals' aren't checked.", "On 16 measured polarisabilities (of hydrides, halides, three metallocenes and OsO4), ωB97M-V is off by a mean of 0.31 Å³ (3.6%), which passes the limit of 6% that was set beforehand, as do its trends. It had no case like this one, so this counts as unchecked."], "vertical_ionisation_energy_eV": {"ωB97M-V": 8.93, "PBE0-D3(BJ)": 9.07, "r²SCAN-D4": 8.99, "B2GP-PLYP-D3(BJ)": 8.98, "CCSD(T)": 8.97}, "Hartree–Fock_orbitals_[binding_eV,kinetic_eV,electrons]": [[10.6, 37.1, 1, "moved to the ionisation energy"], [12.0, 20.7, 3], [12.7, 23.9, 1], [13.7, 25.9, 2], [13.9, 25.3, 1], [15.1, 39.4, 1], [15.5, 39.9, 2], [18.7, 45.3, 1], [19.5, 72.7, 1], [19.7, 48.8, 1], [20.4, 70.5, 2], [21.0, 72.0, 1], [23.6, 67.1, 1], [24.6, 59.4, 1], [29.6, 16.6, 2], [32.2, 21.1, 1], [32.7, 24.3, 1], [45.7, 99.8, 2], [311.3, 436.4, 2], [717.1, 1013.4, 2]], "BEB_cross_section_Å²": {"10 eV": 0.0849, "12 eV": 0.248, "15 eV": 1.15, "20 eV": 3.05, "30 eV": 5.89, "50 eV": 8.39, "70 eV": 9.01, "100 eV": 8.86, "200 eV": 7.13, "500 eV": 4.24, "1000 eV": 2.59}, "its_peak": {"eV": 78, "Å²": 9.04}, "BEB_rate_coefficient_for_Maxwellian_electrons_m³_per_s": {"kT = 2 eV": {"value": 2e-16, "with_the_methods'_highest_and_lowest_ionisation_energies": [1.9e-16, 2e-16]}, "kT = 3 eV": {"value": 1.6e-15, "with_the_methods'_highest_and_lowest_ionisation_energies": [1.6e-15, 1.6e-15]}, "kT = 5 eV": {"value": 1.1e-14, "with_the_methods'_highest_and_lowest_ionisation_energies": [1.1e-14, 1.1e-14]}, "kT = 10 eV": {"value": 5.9e-14, "with_the_methods'_highest_and_lowest_ionisation_energies": [5.9e-14, 5.9e-14]}}, "on_G₀W₀'s_levels": {"G₀W₀_levels_[binding_eV,kinetic_eV,electrons,make-up]": [[9.2, 43.5, 1, "38% C 2p, 24% Br 4p"], [11.6, 21.8, 3, "79% Br 4p"], [12.0, 23.3, 1, "71% Br 4p, 23% Cl 3p"], [13.0, 27.2, 2, "76% Cl 3p"], [13.2, 30.7, 1, "64% Cl 3p"], [14.0, 39.8, 1, "48% Cl 3p, 22% F 2p"], [14.3, 52.2, 2, "38% F 2p, 24% Cl 3p"], [17.0, 68.8, 1, "72% F 2p"], [17.8, 53.1, 2, "43% F 2p"], [18.0, 60.8, 2, "56% F 2p, 20% C 2p"], [18.2, 51.7, 1, "37% F 2p, 28% Cl 3p"], [21.3, 66.0, 1, "48% F 2p"], [21.8, 62.8, 1, "42% F 2p"], [25.7, 16.2, 2, "62% Br 4s"], [27.8, 23.3, 2, "52% Cl 3s"], [39.3, 99.2, 2, "76% F 2s"], [284.8, 435.9, 2, "100% C 1s", "DFT's"], [675.4, 1012.8, 2, "100% F 1s", "DFT's"]], "BEB_cross_section_Å²": {"10 eV": 0.0488, "12 eV": 0.257, "15 eV": 1.37, "20 eV": 3.5, "30 eV": 6.64, "50 eV": 9.34, "70 eV": 9.97, "100 eV": 9.77, "200 eV": 7.83, "500 eV": 4.64, "1000 eV": 2.82}, "its_peak": {"eV": 76, "Å²": 9.99}, "BEB_rate_coefficient_for_Maxwellian_electrons_m³_per_s": {"kT = 2 eV": 2.1e-16, "kT = 3 eV": 1.8e-15, "kT = 5 eV": 1.2e-14, "kT = 10 eV": 6.7e-14}, "agreement": "Its first level, at 9.24 eV, is 3% above ωB97M-V's vertical ionisation energy without its spin–orbit shift. Its peak is 11% above that on Hartree–Fock's levels, and its rate at kT = 3 eV is 11% above theirs."}, "in_ωB97M-V": {"dipole_moment_D": 0.54, "mean_polarisability_Å³": 7.58}, "atoms_in_ωB97X-D3(BJ)_Å": "C 0.000 0.000 0.000; F 0.856 -0.718 -0.716; Cl 0.306 1.678 -0.058; Br -0.406 -0.756 1.665", "run_times": ["ωB97X-D3(BJ) relaxations of a neutral species, with its vibrations, and its single points in four functionals and with spin–orbit coupling, and its ions at that structure, its Hartree–Fock orbitals and its dipole in small fields, in PySCF (4 atoms): 362 s on 4 vCPUs (AMD EPYC).", "ωB97X-D3(BJ) single points of a neutral and its cation, with the neutral's Hartree–Fock orbitals and G0W0 levels, in PySCF (4 atoms): 62 s on 4 vCPUs (AMD EPYC)."]}